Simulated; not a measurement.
{"formula": "Ca2PdPtZn", "space_group": "Imm2", "property": "surface energy and work function", "of": {"face": "(1 1 0)", "termination": "half a plane of Zn, with Ca at 0.75 Å beneath it as cut"}, "method": {"name": "r²SCAN on a slab", "program": "dft", "known_error": "In our r²SCAN tests, work functions were 0.2 eV too low on average and up to 0.7 (37 faces of 16 crystals), and five elements' mean surface energies within 21% of measurement; compounds' are untested."}, "notes": ["The surface stress is rough: in our test on one face of a metal, it went from 0.8 to 1.9 N/m with the mesh and the thickness.", "The cut leaves half of one plane on each side, and a face that ends in a whole plane can have very different values.", "The cut breaks 14.5 Ca–Zn (3.31 to 3.37 Å), 10.9 Ca–Ca (3.44 to 3.67 Å), 7.2 Ca–Pd (3.07 Å), 7.2 Ca–Pt (3.05 Å), 3.6 Pd–Zn (2.59 Å) and 3.6 Pt–Zn (2.56 Å) bonds per nm², for the two new faces together.", "The slab is bare and stoichiometric. A learned potential (PET-OMat) chose its cut and starting positions, from which r²SCAN relaxed it. A reconstruction may have been missed, and no other thickness was tried.", "The values leave out spin–orbit coupling."], "values": {"surface_energy_J_per_m2": 1.02, "work_function_eV": 2.94, "tensile_surface_stress_averaged_over_directions_N_per_m": 1.3, "outer_atoms_move_out_from_slab_middle_A": {"Zn": -0.2}}, "structure": {"cell": {"a": 4.23, "b": 8.703, "c": 5.708}, "sites": [["Ca", "4d", 0, 0.3021, 0], ["Pd", "2a", 0, 0, 0.2549], ["Pt", "2a", 0, 0, 0.7405], ["Zn", "2b", 0, 0.5, 0.4944]], "relaxed_in": "r²SCAN", "starting_structure": "a calculated one from the Open Quantum Materials Database", "slab": {"atoms": 40, "thickness_A": 15.2, "surface_cell": {"a": 5.71, "b": 9.68, "gamma": 90.0}}}, "ground_state": {"method": "r²SCAN", "program": "dft", "energy_above_hull_meV_per_atom": 0, "magnetic_order": "none"}, "notes_on_the_results": {"notes": ["Another cut of this face gives 1.04 J/m², as the mean of its two sides."]}, "run_times": {"this_property": ["The learned potential PET-OMat, first guess at the structure, which DFT may not use (5 atoms): 9 s on 4 vCPUs (AMD EPYC).", "The learned potential PET-OMat, screening and relaxations of candidate slabs, 3 runs (at most 112 atoms): from 32 s (1 face) to 93 s (12 faces) on 16 vCPUs, summing to 2.7 min.", "r²SCAN relaxation in a fixed cell, 5 runs (cell with vacuum, 4 steps): from 14 s (15 atoms, 81 k-points) to 2.0 min (40 atoms, 28 k-points) on 16 vCPUs, summing to 4.3 min.", "r²SCAN single point, 7 runs: from 43 s (15 atoms, 169 k-points, cell with vacuum) to 2.4 min (40 atoms, 60 k-points, cell with vacuum) on 16 vCPUs (Intel Xeon), summing to 9.2 min.", "r²SCAN single point, 2 runs (5 atoms): 2.1 min (1,950 k-points) and 2.2 min (1,800 k-points) on 4 vCPUs (Intel Xeon).", "Together these used 4.6 vCPU-hours.", "These runs were for 5 cuts of its faces together."]}}